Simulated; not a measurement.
{"formula": "NiSe2O5", "space_group": "Pbcn", "property": "orbital make-up of the electronic states", "method": {"name": "r²SCAN+U (U = 2.4 eV on Ni), with Löwdin's projections of the states", "program": "our DFT code", "known_error": "In our tests on eleven compounds of Cr to Ni, VASP's U, which acts on other orbitals than our DFT code's, gave the d states 1 to 9 points more of the valence edge, in one made the lowest empty state another band's, and moved the d states' centre up by up to 0.4 eV and the anion's p down by up to 0.6 in the five where those were compared, while another choice of orbitals often changes a share by 10 to 60% of itself."}, "notes": ["Our DFT code projects the states on free atoms' orbitals, made orthogonal by Löwdin's method, and our own script averages over energy, so counts and shares are approximate.", "A shell's centre is the mean energy of the middle 80% of its filled states, over all its element's atoms, and its marks are the means around their 10% and 90% points. Its count includes its share of the bonds, so a formally empty shell has one too.", "What a shell has below the lowest energy that is counted, as in the 2s bands of N, O and F, is left out, so its count can be short.", "Energies are from the valence-band top, and states are counted down to −12 eV. A shell may have gaps between its marks, so its centre is a mean and needn't be a level. Weight in a distant band can pull a mark far out, and the centre too.", "The U lowers the filled states of the shell that it acts on and raises the empty ones, so these figures depend on its size.", "The shares of the highest filled and the lowest empty state are means over any states that are degenerate with them. Those within 0.3 eV can differ, since a flatter band nearby can outweigh that state.", "The rest of the states lies in shells that aren't named, such as most elements' outer s, or in no orbital, as between the atoms. Most metals' empty p shells aren't projected on, so their neighbours' counts and shares take in part of that weight.", "These states are calculated without spin–orbit coupling, which would split Se 4p.", "The remaining notes are on the crystal's structure and ground state.", "In our tests on oxides of divalent Mn or Ni, the gap in r²SCAN with a U was mostly too narrow, by up to 1.8 eV.", "r²SCAN+U can choose the wrong magnetic order, or give one to a crystal that really has none."], "values": {"filled_shells": {"Ni 3d": {"electrons_per_atom": 8.2, "centre_eV": -2.73, "lower_mark_eV": -5.2, "upper_mark_eV": -1.0}, "Se 4p": {"electrons_per_atom": 2.0, "centre_eV": -5.2, "lower_mark_eV": -7.2, "upper_mark_eV": -1.5}, "O 2p": {"electrons_per_atom": 4.8, "centre_eV": -3.22, "lower_mark_eV": -6.6, "upper_mark_eV": -0.9}}, "shares_within_0.3_eV_of_the_valence_band_top_percent": {"O 2p": 64, "Se 4p": 14, "Ni 3d": 7, "the rest": 15}, "shares_within_0.3_eV_of_the_conduction_band_bottom_percent": {"Se 4p": 46, "Ni 3d": 27, "O 2p": 15, "the rest": 13}, "shares_of_the_highest_filled_state_percent": {"O 2p": 63, "Se 4p": 14, "Ni 3d": 6, "the rest": 18}, "shares_of_the_lowest_empty_state_percent": {"Se 4p": 50, "Ni 3d": 23, "O 2p": 14, "the rest": 14}}, "structure": {"cell": {"a": 6.803, "b": 10.342, "c": 5.979}, "sites": [["Ni", "4c", 0, 0.0632, 0.25], ["Se", "8d", 0.1327, 0.3454, 0.0263], ["O", "4c", 0, 0.4302, 0.25], ["O", "8d", 0.1555, 0.069, 0.5478], ["O", "8d", 0.1929, 0.2063, 0.1514]], "relaxed_in": "r²SCAN+U (U = 2.4 eV on Ni)", "starting_structure": "a calculated one from the Open Quantum Materials Database"}, "ground_state": {"method": "r²SCAN+U", "program": "our DFT code", "energy_above_hull_meV_per_atom": 0, "magnetic_order": "antiferromagnetic"}, "run_times": {"this_property": ["Our DFT code, r²SCAN+U single point with density of states (32 atoms, 60 k-points, 480-point k-mesh for the density of states, spin-polarised): 4.0 min on 16 vCPUs (AMD EPYC)."]}}